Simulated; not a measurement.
{"property": "energy of a planar fault", "host": "InSb", "host_structure": "zinc-blende", "fault": "intrinsic stacking fault on (1 1 1)", "condition": "+3% of normal strain", "series": ["The intrinsic stacking fault on (1 1 1) in zinc-blende InSb, by normal strain"], "definition": "The energy is the excess over the perfect crystal, for each unit of the fault's area. The strain lies along the normal, with the plane's lattice held. Every functional's energy is at r²SCAN's constant normal stress, and counts the work done against that, which is most of the strain's effect, so their agreement on it says little.", "method": "r²SCAN, with plane waves and PAW, in a periodic cell of 22 atoms with no vacuum, and one fault in its 43 Å. The stacking defines the structure, so none was searched for. The atoms and the cell relaxed along the normal, keeping the threefold symmetry. The plane waves faded out smoothly about a cutoff of 360 eV, with Gaussian smearing of 0.01 eV, and energies are taken to zero width. It was relaxed on 6×6×1 k-points, and its energy is on 10×10×1. The DFT code's search for lower electronic states ran on each final structure, and included magnetic ones. HSE06, PBEsol and LDA repeated it as single points on r²SCAN's structures, at 300, 300 and 300 eV. The structures were scaled by 0.995 for PBEsol and 0.984 for LDA, which brings the pure host to that functional's own volume. HSE06 took the coarser mesh, and its energies add r²SCAN's change from that to the finer one. TASK gave band edges alone. There is no spin–orbit coupling, and no vibration or temperature. Neighbours are listed out to 3.46 Å, or to 1.22 times the nearest one's distance if that is more.", "known_errors": "Against measured intrinsic, I2 and single Shockley faults in 20 semiconductors, the median error was 10% (6 mJ/m²) in r²SCAN, 11% in HSE06, 18% in PBEsol and 29% in LDA. r²SCAN missed by a factor of 1.7 to 4.6 in ZnO, where it was low, and in GaN, InN, BeO, ZnS and ZnSe, where it was high. Other stackings' energies weren't checked. Cells half as long again moved 14 faults' energies by 1.2 mJ/m² (0.5%) on average, and at most by 9 (2.5%). The effect of strain or of carriers hasn't been checked against measurements.", "doubts": ["Some of these results are doubtful; see the notes after them."], "fault_energy_mJ_per_m2": {"r2SCAN": 27.2, "HSE06": 25.8, "PBEsol": 29.5, "LDA": 32.0}, "agreement": "The methods agree on the sign. They span 6.2, or 22% of their mean size.", "band_edges": {"about": "These are one-electron levels of the repeated cell, with no exciton. Each shift is from the perfect crystal's edge, aligned by the atoms' potentials midway between faults, and a narrowing over the gap means that the bands overlap. r²SCAN looked for the edges at the crystal's valleys and along lines of the plane's zone, and the other functionals took its best k-points, which are in the cell's first two reciprocal vectors. A share is a level's within 4 Å of a fault's middle, where 18% of the atoms lie. A level that the fault binds weakly or repels depends on the faults' spacing, and on the field that their steps of potential leave between them. A shift away from the gap comes from the repetition, and a lone fault has none. Against 12 measured falls of an exciton's energy at stacking faults, HSE06's narrowing had a median error of 23% (0.03 eV). It was within 15% for six of seven faults in 4H-SiC and 78% too large for the (4,1) fault, and 31 to 52% too small in GaN, ZnO and GaAs. Other boundaries' levels weren't checked. Cells half as long again moved five narrowings by 0.02 eV (14%) on average, and more than doubled 3C-SiC's, which is polar.", "TASK": {"perfect_gap_eV": 0.142, "narrowing_eV": -0.006, "last_filled_level": {"shift_eV": 0.007, "share_near_a_fault": 0.25, "k_in_the_plane": [0.0, 0.0]}, "first_empty_level": {"shift_eV": 0.013, "share_near_a_fault": 0.17, "k_in_the_plane": [0.0, 0.0]}}, "agreement_on_the_narrowing": "Only one method gave a value."}, "rise_in_an_electron's_potential_energy_across_the_fault_towards_the_cation_face_eV": {"r2SCAN": -0.004, "HSE06": -0.002, "PBEsol": -0.008, "LDA": -0.01}, "at_the_fault_r2SCAN": {"energy_for_each_cell_of_the_plane_meV": 31.6, "area_of_that_cell_ang2": 18.61, "on_the_coarser_mesh_mJ_per_m2": 26.1, "expansion_along_the_normal_ang": 0.01, "layers_by_cubic_or_hexagonal_stacking": "ccccchhcccc", "nearest_inequivalent_atoms": [{"element": "Sb", "height_ang": -4.41, "stacking": "cubic", "neighbours_ang": "3 In at 2.860, 1 In at 2.891", "bader_charge_e": -0.54}, {"element": "In", "height_ang": -3.41, "stacking": "hexagonal", "neighbours_ang": "3 Sb at 2.860, 1 Sb at 2.903", "bader_charge_e": 0.54}, {"element": "Sb", "height_ang": -0.5, "stacking": "hexagonal", "neighbours_ang": "3 In at 2.860, 1 In at 2.903", "bader_charge_e": -0.55}, {"element": "In", "height_ang": 0.5, "stacking": "hexagonal", "neighbours_ang": "3 Sb at 2.860, 1 Sb at 2.902", "bader_charge_e": 0.54}, {"element": "Sb", "height_ang": 3.41, "stacking": "hexagonal", "neighbours_ang": "3 In at 2.859, 1 In at 2.902", "bader_charge_e": -0.54}, {"element": "In", "height_ang": 4.41, "stacking": "cubic", "neighbours_ang": "3 Sb at 2.859, 1 Sb at 2.890", "bader_charge_e": 0.54}]}, "perfect_crystal_r2SCAN": {"space_group": "F-43m (216)", "unstrained_cell_to_which_the_indices_refer": {"a_ang": 6.555, "b_ang": 6.555, "c_ang": 6.555, "alpha": 90.0, "beta": 90.0, "gamma": 90.0}, "bulk_modulus_at_fixed_shape_and_sites_GPa": 43, "unstrained_gap_eV": 0.03, "stress_xx_yy_zz_GPa_tension_positive": [0.6, 0.6, 2.3], "atoms": [{"element": "Sb", "neighbours_ang": "3 In at 2.859, 1 In at 2.891", "bader_charge_e": -0.54}, {"element": "In", "neighbours_ang": "3 Sb at 2.859, 1 Sb at 2.891", "bader_charge_e": 0.54}]}, "structure_r2SCAN": {"space_group": "P3m1 (156)", "cell_ang": [[4.635, 0.0, 0.0], [2.318, 4.014, 0.0], [0.0, 0.0, 42.89]], "atoms_ang": ["In 0.000 0.000 -0.005", "Sb 0.000 0.000 2.887", "In 4.635 2.676 3.892", "Sb 4.635 2.676 6.784", "In 2.318 1.338 7.789", "Sb 2.318 1.338 10.681", "In 0.000 0.000 11.686", "Sb 0.000 0.000 14.578", "In 4.635 2.676 15.582", "Sb 4.635 2.676 18.474", "In 2.318 1.338 19.481", "Sb 2.318 1.338 22.384", "In 4.635 2.676 23.392", "Sb 4.635 2.676 26.294", "In 2.318 1.338 27.299", "Sb 2.318 1.338 30.190", "In 0.000 0.000 31.194", "Sb 0.000 0.000 34.086", "In 4.635 2.676 35.091", "Sb 4.635 2.676 37.983", "In 2.318 1.338 38.988", "Sb 2.318 1.338 41.880"]}, "notes_on_the_results": {"doubts": ["In HSE06 the DFT code warned of gap_may_close. That is a numerical caution on a cell with little or no gap, and not a finding."]}, "run_times": ["r²SCAN relaxation of the perfect crystal, in the DFT code (2 atoms): 9 s on 8 vCPUs (AMD EPYC).", "r²SCAN relaxation of a fault, with single points of it and of the perfect crystal, in the DFT code (22 atoms): 200 s on 16 vCPUs (AMD EPYC 9755).", "HSE06 single points on r²SCAN's structures, in the DFT code (22 atoms): 596 s on 16 vCPUs (Intel Xeon).", "PBEsol search for the perfect crystal's volume, in the DFT code (2 atoms): 16 s on 8 vCPUs (Intel Xeon).", "PBEsol single points on r²SCAN's structures, in the DFT code (22 atoms): 74 s on 16 vCPUs (AMD EPYC).", "LDA search for the perfect crystal's volume, in the DFT code (2 atoms): 14 s on 8 vCPUs (Intel Xeon).", "LDA single points on r²SCAN's structures, in the DFT code (22 atoms): 120 s on 16 vCPUs (AMD EPYC 9755).", "TASK single points on r²SCAN's structures, in the DFT code (22 atoms): 211 s on 16 vCPUs (AMD EPYC)."]}